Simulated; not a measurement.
{"material": "amorphous SrO on GaP", "family": "amorphous insulators on silicon, germanium and other cubic channels", "design": {"channel": "GaP", "host": "Sr", "guest": null, "share": 0.1, "nitrogen": 0}, "what": "one periodic stack of amorphous SrO and GaP(001), with two interfaces", "formula": "Ga48Sr58O70P40", "method": "A stack is periodic, with two abrupt interfaces on GaP(001), and has no native oxide, interlayer, hydrogen or fixed charge. Both of the channel's faces end in Ga. The insulator has just enough extra anions to take the electrons of the faces' cut bonds. The insulator was melted and quenched between the faces by the learned potential PET-MAD, with every mass set to 25 u, under restraints that keep the channel whole, its back bonds free of anions, the anions apart and the film unpolarised. Then r²SCAN relaxed it for up to about eight steps at one k-point, with the channel's inner planes held, and lined up the two sides by the potentials at their atoms. The insulator's edges are medians over 6 cells of the glass alone, which PET-MAD quenched and r²SCAN relaxed. They are from PBE0 with 1/ε∞ of exact exchange, in one snapshot of PET-MAD's zero-point and 300 K vibrations. The channel's edges are HSE06's at r²SCAN's lattice, with the valence edge raised as spin–orbit coupling raises r²SCAN's. The code is our DFT code, but for the channel's lattice and spin–orbit shift and the glass's ε∞, which are VASP's.", "check_against_measurements": {"summary": "This method failed its check, against internal photoemission from one group on 12 channels and photoemission from seven groups on silicon. Between channels, a change in the insulator's conduction edge over the channel's valence edge was 0.68 eV off (root mean square), where 0.5 was allowed and predicting no change gives 0.70. A change of insulator was 0.69 eV off for electrons, against 0.64, and 0.87 for holes, against 0.92. Without silica, both were about twice as far off as predicting no change. Against internal photoemission, the conduction edges of insulators other than silica lay 0.5 eV too low on silicon, on average, and 0.5 eV too high on germanium. Barriers for holes were 0.7 eV too high on average, and Al₂O₃'s and HfO₂'s on silicon 0.9 to 2.3 eV too high. Nine of the alloy channels weren't compared, SiGe among them. The channel's gap, which the barrier for electrons subtracts, is unchecked, as are the density, the permittivity and the bonds.", "properties": {}}, "caveats": ["The potential feels no long-range field, and it sets where the ions near the interface end up, and so the interface's dipole. Melting eight pairs again in r²SCAN moved their mean barriers by up to 0.7 eV, and the standard errors leave that out.", "A stack has a gap if r²SCAN gives it over 0.3 eV at its one k-point. The others are averaged in, and the mean is unsound if they are the majority.", "By our own rule, a cell is partly crystallised if its cations' strongest Bragg peak is over half a perfect crystal's. Glassy ones have 0.15 to 0.4 of it, and some lie between.", "The hybrid's gaps of these glasses can miss those of real films by about 2 eV either way. Silica's is 9.9 eV against a measured 8.9 (Afanas'ev and Stesmans, 2000)."], "this_stack": {"electron_barrier_ev": 0.485, "hole_barrier_ev": 1.403, "r2scan_gap_at_one_k_point_ev": 1.918}, "mean_of_all_stacks": {"electron_barrier_ev": 0.47, "hole_barrier_ev": 1.418, "percent_with_a_gap": 100.0}, "partly_crystallised": false, "strongest_bragg_peak_of_the_cations": 0.491, "mean_atom_of_the_channel_faces": {"bonds_to_insulator_anions": 2.0, "bonds_to_insulator_cations": 0.0, "bonds_along_the_face": 0.0, "share_with_under_four_bonds": 0.0}, "largest_force_left_ev_angstrom": 0.042, "quench_ps": 13.8, "structure_from_learned_potential": {"lattice_angstrom": [[10.9, 0.0, 0.0], [0.0, 10.9, 0.0], [0.0, 0.0, 37.141]], "sites_fractional": [["Ga", 0.9947, 0.9761, 0.3628], ["Ga", 0.2569, 0.265, 0.369], ["Ga", 0.9758, 0.4966, 0.3664], ["Ga", 0.2758, 0.7545, 0.3627], ["Ga", 0.4808, 0.9918, 0.3683], ["Ga", 0.7704, 0.2548, 0.369], ["Ga", 0.4944, 0.4773, 0.3673], ["Ga", 0.7597, 0.7768, 0.366], ["P", 0.1228, 0.3833, 0.3324], ["P", 0.3664, 0.1264, 0.3318], ["P", 0.1278, 0.8604, 0.3281], ["P", 0.3915, 0.6197, 0.3291], ["P", 0.6291, 0.363, 0.3315], ["P", 0.8833, 0.1245, 0.3306], ["P", 0.6224, 0.8868, 0.3306], ["P", 0.8628, 0.6282, 0.33], ["Ga", 0.0034, 0.2534, 0.2939], ["Ga", 0.2479, 0.9984, 0.2936], ["Ga", 0.9962, 0.7446, 0.2925], ["Ga", 0.252, 0.5019, 0.294], ["Ga", 0.4973, 0.2465, 0.2941], ["Ga", 0.752, 0.0046, 0.2935], ["Ga", 0.5057, 0.7537, 0.293], ["Ga", 0.7452, 0.4964, 0.2936], ["P", 0.125, 0.125, 0.2568], ["P", 0.375, 0.375, 0.2568], ["P", 0.125, 0.625, 0.2568], ["P", 0.375, 0.875, 0.2568], ["P", 0.625, 0.125, 0.2568], ["P", 0.875, 0.375, 0.2568], ["P", 0.625, 0.625, 0.2568], ["P", 0.875, 0.875, 0.2568], ["Ga", 0.0, 0.0, 0.2201], ["Ga", 0.25, 0.25, 0.2201], ["Ga", 0.0, 0.5, 0.2201], ["Ga", 0.25, 0.75, 0.2201], ["Ga", 0.5, 0.0, 0.2201], ["Ga", 0.75, 0.25, 0.2201], ["Ga", 0.5, 0.5, 0.2201], ["Ga", 0.75, 0.75, 0.2201], ["P", 0.125, 0.375, 0.1834], ["P", 0.375, 0.125, 0.1834], ["P", 0.125, 0.875, 0.1834], ["P", 0.375, 0.625, 0.1834], ["P", 0.625, 0.375, 0.1834], ["P", 0.875, 0.125, 0.1834], ["P", 0.625, 0.875, 0.1834], ["P", 0.875, 0.625, 0.1834], ["Ga", 0.0, 0.25, 0.1467], ["Ga", 0.25, 0.0, 0.1467], ["Ga", 0.0, 0.75, 0.1467], ["Ga", 0.25, 0.5, 0.1467], ["Ga", 0.5, 0.25, 0.1467], ["Ga", 0.75, 0.0, 0.1467], ["Ga", 0.5, 0.75, 0.1467], ["Ga", 0.75, 0.5, 0.1467], ["P", 0.125, 0.125, 0.1101], ["P", 0.375, 0.375, 0.1101], ["P", 0.125, 0.625, 0.1101], ["P", 0.375, 0.875, 0.1101], ["P", 0.625, 0.125, 0.1101], ["P", 0.875, 0.375, 0.1101], ["P", 0.625, 0.625, 0.1101], ["P", 0.875, 0.875, 0.1101], ["Ga", 0.0016, 0.9982, 0.0735], ["Ga", 0.251, 0.2488, 0.0727], ["Ga", 0.9968, 0.4945, 0.0723], ["Ga", 0.2504, 0.7507, 0.0762], ["Ga", 0.5051, 0.0054, 0.0718], ["Ga", 0.7528, 0.2477, 0.0703], ["Ga", 0.5006, 0.4997, 0.0746], ["Ga", 0.7513, 0.7496, 0.0736], ["P", 0.117, 0.3623, 0.0349], ["P", 0.385, 0.1384, 0.0343], ["P", 0.1345, 0.8745, 0.0391], ["P", 0.3755, 0.6295, 0.041], ["P", 0.6175, 0.3858, 0.0325], ["P", 0.8825, 0.1098, 0.0311], ["P", 0.6376, 0.8806, 0.0363], ["P", 0.8666, 0.6183, 0.0355], ["Ga", 0.0425, 0.1873, 0.9941], ["Ga", 0.2757, 0.9867, 0.0037], ["Ga", 0.0148, 0.7372, 0.0071], ["Ga", 0.2392, 0.513, 0.0087], ["Ga", 0.4644, 0.3056, 0.994], ["Ga", 0.7907, 0.9523, 0.9927], ["Ga", 0.4929, 0.7631, 0.0065], ["Ga", 0.6992, 0.5413, 0.9951], ["O", 0.4349, 0.4007, 0.6267], ["Sr", 0.5285, 0.9528, 0.7956], ["Sr", 0.0634, 0.7845, 0.4251], ["Sr", 0.0221, 0.9583, 0.5124], ["Sr", 0.5108, 0.8781, 0.9249], ["Sr", 0.3297, 0.8117, 0.5208], ["Sr", 0.4969, 0.9022, 0.6108], ["O", 0.1674, 0.7075, 0.7194], ["O", 0.4069, 0.721, 0.6425], ["Sr", 0.2039, 0.4802, 0.4236], ["Sr", 0.6255, 0.5495, 0.8454], ["O", 0.8354, 0.5687, 0.827], ["O", 0.1462, 0.2926, 0.6426], ["O", 0.1561, 0.4123, 0.904], ["O", 0.0329, 0.3072, 0.8278], ["Sr", 0.6436, 0.2913, 0.6206], ["Sr", 0.4846, 0.1669, 0.5397], ["Sr", 0.1137, 0.2441, 0.7692], ["O", 0.4546, 0.597, 0.7293], ["O", 0.1687, 0.0835, 0.9749], ["Sr", 0.2506, 0.4028, 0.5915], ["O", 0.7709, 0.2221, 0.8889], ["O", 0.0321, 0.0017, 0.8857], ["Sr", 0.2109, 0.2751, 0.4977], ["O", 0.9563, 0.0933, 0.5743], ["O", 0.1813, 0.8767, 0.4739], ["Sr", 0.8011, 0.0023, 0.8869], ["O", 0.3115, 0.903, 0.8065], ["O", 0.074, 0.0068, 0.4048], ["Sr", 0.9288, 0.7456, 0.6983], ["Sr", 0.7704, 0.5423, 0.4236], ["O", 0.3149, 0.3305, 0.7769], ["O", 0.311, 0.8102, 0.8963], ["Sr", 0.3101, 0.5733, 0.9227], ["Sr", 0.9573, 0.2976, 0.6054], ["O", 0.7022, 0.5051, 0.6261], ["O", 0.5104, 0.0422, 0.4148], ["O", 0.3741, 0.3752, 0.3846], ["O", 0.7207, 0.0033, 0.951], ["O", 0.98, 0.2561, 0.9537], ["Sr", 0.8018, 0.0021, 0.6175], ["Sr", 0.1254, 0.6105, 0.5343], ["Sr", 0.9837, 0.1959, 0.4257], ["O", 0.0465, 0.4118, 0.7297], ["Sr", 0.1902, 0.772, 0.6235], ["O", 0.1461, 0.839, 0.5605], ["O", 0.7584, 0.211, 0.7512], ["O", 0.8782, 0.8784, 0.3855], ["Sr", 0.5408, 0.2811, 0.8823], ["Sr", 0.003, 0.4809, 0.9504], ["Sr", 0.8345, 0.1694, 0.5231], ["O", 0.3389, 0.4192, 0.9771], ["O", 0.9154, 0.8384, 0.9765], ["O", 0.2014, 0.2398, 0.4156], ["O", 0.7754, 0.4833, 0.9549], ["Sr", 0.2725, 0.02, 0.4309], ["O", 0.7426, 0.1892, 0.4138], ["O", 0.5757, 0.7346, 0.8102], ["Sr", 0.4297, 0.5036, 0.5034], ["Sr", 0.7898, 0.7051, 0.9332], ["Sr", 0.5216, 0.2642, 0.4275], ["O", 0.996, 0.5724, 0.4107], ["O", 0.4378, 0.281, 0.4846], ["Sr", 0.9347, 0.5615, 0.7702], ["O", 0.2771, 0.2231, 0.5571], ["O", 0.565, 0.9121, 0.7332], ["Sr", 0.0277, 0.5388, 0.8566], ["Sr", 0.2777, 0.3678, 0.8415], ["O", 0.5461, 0.2884, 0.6961], ["Sr", 0.7896, 0.7883, 0.8287], ["Sr", 0.1291, 0.8466, 0.7703], ["Sr", 0.2738, 0.2448, 0.9356], ["Sr", 0.0062, 0.2253, 0.8879], ["O", 0.0242, 0.4836, 0.5739], ["O", 0.5981, 0.3453, 0.8225], ["O", 0.3395, 0.1831, 0.8768], ["O", 0.8365, 0.2106, 0.6532], ["O", 0.2272, 0.9844, 0.6449], ["O", 0.7767, 0.5601, 0.7205], ["Sr", 0.1729, 0.0573, 0.586], ["Sr", 0.8475, 0.0022, 0.757], ["O", 0.1344, 0.6282, 0.9832], ["Sr", 0.5571, 0.5016, 0.6789], ["O", 0.4243, 0.5069, 0.8735], ["O", 0.693, 0.7428, 0.4103], ["O", 0.6803, 0.8057, 0.8884], ["O", 0.8733, 0.3776, 0.3864], ["Sr", 0.6379, 0.7024, 0.7491], ["O", 0.6788, 0.2395, 0.5598], ["O", 0.386, 0.8738, 0.9815], ["O", 0.9906, 0.6635, 0.9101], ["O", 0.7981, 0.9645, 0.4928], ["O", 0.5955, 0.6698, 0.9756], ["O", 0.0618, 0.0454, 0.7436], ["O", 0.249, 0.6811, 0.406], ["O", 0.4703, 0.9471, 0.5474], ["Sr", 0.5285, 0.3302, 0.761], ["O", 0.0238, 0.1683, 0.4865], ["O", 0.9013, 0.7852, 0.7675], ["O", 0.8616, 0.9462, 0.6797], ["O", 0.6967, 0.8023, 0.5891], ["O", 0.0191, 0.6513, 0.6462], ["O", 0.5075, 0.709, 0.489], ["O", 0.7505, 0.011, 0.8192], ["Sr", 0.791, 0.2453, 0.8177], ["Sr", 0.2586, 0.5347, 0.756], ["Sr", 0.3759, 0.2089, 0.6582], ["Sr", 0.4768, 0.7182, 0.4261], ["Sr", 0.7464, 0.2428, 0.9535], ["Sr", 0.0981, 0.8464, 0.928], ["O", 0.5579, 0.5046, 0.4129], ["Sr", 0.3745, 0.7915, 0.703], ["Sr", 0.0451, 0.0816, 0.6793], ["Sr", 0.6501, 0.8398, 0.5261], ["Sr", 0.1294, 0.4947, 0.6765], ["Sr", 0.2399, 0.9979, 0.8596], ["Sr", 0.7241, 0.9711, 0.4313], ["O", 0.3357, 0.5906, 0.557], ["O", 0.3684, 0.8771, 0.3838], ["Sr", 0.859, 0.6253, 0.6035], ["Sr", 0.3587, 0.7106, 0.8369], ["O", 0.1765, 0.607, 0.8115], ["Sr", 0.6588, 0.0857, 0.6958], ["Sr", 0.5114, 0.5952, 0.5995], ["O", 0.2186, 0.4936, 0.486], ["O", 0.5094, 0.2528, 0.9495], ["Sr", 0.8335, 0.3502, 0.7064], ["O", 0.5618, 0.0817, 0.6371]]}, "structure_after_r2scan": {"lattice_angstrom": [[10.9, 0.0, 0.0], [0.0, 10.9, 0.0], [0.0, 0.0, 37.141]], "sites_fractional": [["Ga", 0.9918, 0.9769, 0.3632], ["Ga", 0.2545, 0.2647, 0.369], ["Ga", 0.9745, 0.4955, 0.3668], ["Ga", 0.2737, 0.755, 0.3632], ["Ga", 0.4794, 0.9912, 0.3688], ["Ga", 0.7668, 0.2555, 0.3688], ["Ga", 0.4911, 0.4774, 0.3675], ["Ga", 0.7581, 0.7752, 0.3664], ["P", 0.1217, 0.3834, 0.3322], ["P", 0.3655, 0.126, 0.3318], ["P", 0.1262, 0.8617, 0.3284], ["P", 0.3894, 0.6205, 0.3292], ["P", 0.6265, 0.3641, 0.3313], ["P", 0.8812, 0.125, 0.3305], ["P", 0.6216, 0.8862, 0.3307], ["P", 0.8624, 0.6278, 0.3301], ["Ga", 0.0027, 0.2531, 0.2939], ["Ga", 0.2474, 0.9978, 0.2937], ["Ga", 0.9958, 0.7445, 0.2927], ["Ga", 0.2515, 0.5015, 0.294], ["Ga", 0.4963, 0.2459, 0.2941], ["Ga", 0.7514, 0.0038, 0.2936], ["Ga", 0.5051, 0.7534, 0.2932], ["Ga", 0.745, 0.496, 0.2937], ["P", 0.125, 0.125, 0.2568], ["P", 0.375, 0.375, 0.2568], ["P", 0.125, 0.625, 0.2568], ["P", 0.375, 0.875, 0.2568], ["P", 0.625, 0.125, 0.2568], ["P", 0.875, 0.375, 0.2568], ["P", 0.625, 0.625, 0.2568], ["P", 0.875, 0.875, 0.2568], ["Ga", 0.0, 0.0, 0.2201], ["Ga", 0.25, 0.25, 0.2201], ["Ga", 0.0, 0.5, 0.2201], ["Ga", 0.25, 0.75, 0.2201], ["Ga", 0.5, 0.0, 0.2201], ["Ga", 0.75, 0.25, 0.2201], ["Ga", 0.5, 0.5, 0.2201], ["Ga", 0.75, 0.75, 0.2201], ["P", 0.125, 0.375, 0.1834], ["P", 0.375, 0.125, 0.1834], ["P", 0.125, 0.875, 0.1834], ["P", 0.375, 0.625, 0.1834], ["P", 0.625, 0.375, 0.1834], ["P", 0.875, 0.125, 0.1834], ["P", 0.625, 0.875, 0.1834], ["P", 0.875, 0.625, 0.1834], ["Ga", 0.0, 0.25, 0.1467], ["Ga", 0.25, 0.0, 0.1467], ["Ga", 0.0, 0.75, 0.1467], ["Ga", 0.25, 0.5, 0.1467], ["Ga", 0.5, 0.25, 0.1467], ["Ga", 0.75, 0.0, 0.1467], ["Ga", 0.5, 0.75, 0.1467], ["Ga", 0.75, 0.5, 0.1467], ["P", 0.125, 0.125, 0.1101], ["P", 0.375, 0.375, 0.1101], ["P", 0.125, 0.625, 0.1101], ["P", 0.375, 0.875, 0.1101], ["P", 0.625, 0.125, 0.1101], ["P", 0.875, 0.375, 0.1101], ["P", 0.625, 0.625, 0.1101], ["P", 0.875, 0.875, 0.1101], ["Ga", 0.0009, 0.9988, 0.0734], ["Ga", 0.2507, 0.2491, 0.0727], ["Ga", 0.9959, 0.4946, 0.0723], ["Ga", 0.2495, 0.7514, 0.0761], ["Ga", 0.5044, 0.0064, 0.0718], ["Ga", 0.7521, 0.2481, 0.07], ["Ga", 0.4999, 0.5002, 0.0743], ["Ga", 0.7505, 0.7503, 0.0735], ["P", 0.1163, 0.3623, 0.0352], ["P", 0.3845, 0.1394, 0.0345], ["P", 0.1331, 0.875, 0.039], ["P", 0.3746, 0.6307, 0.0409], ["P", 0.6164, 0.3848, 0.0327], ["P", 0.8813, 0.1111, 0.0316], ["P", 0.6367, 0.882, 0.0365], ["P", 0.8652, 0.6181, 0.0359], ["Ga", 0.0398, 0.1903, 0.994], ["Ga", 0.2736, 0.9887, 0.0037], ["Ga", 0.0122, 0.7378, 0.0069], ["Ga", 0.237, 0.5142, 0.0085], ["Ga", 0.4617, 0.3068, 0.9936], ["Ga", 0.7894, 0.9549, 0.9928], ["Ga", 0.4919, 0.7649, 0.0062], ["Ga", 0.6981, 0.5414, 0.9954], ["O", 0.419, 0.4015, 0.6258], ["Sr", 0.5152, 0.96, 0.7939], ["Sr", 0.0593, 0.7828, 0.4246], ["Sr", 0.0141, 0.9585, 0.5114], ["Sr", 0.5015, 0.9001, 0.9244], ["Sr", 0.3204, 0.8104, 0.5204], ["Sr", 0.4861, 0.9025, 0.6102], ["O", 0.1523, 0.7181, 0.7209], ["O", 0.3931, 0.7223, 0.6414], ["Sr", 0.2017, 0.4798, 0.4236], ["Sr", 0.6147, 0.5526, 0.8424], ["O", 0.8247, 0.5791, 0.8276], ["O", 0.1311, 0.2922, 0.6422], ["O", 0.1494, 0.4198, 0.9041], ["O", 0.0183, 0.3171, 0.8277], ["Sr", 0.6291, 0.2943, 0.6196], ["Sr", 0.4732, 0.1679, 0.5398], ["Sr", 0.0995, 0.2559, 0.7691], ["O", 0.4357, 0.6073, 0.7276], ["O", 0.1657, 0.0859, 0.9753], ["Sr", 0.2345, 0.4035, 0.5911], ["O", 0.7628, 0.2282, 0.8886], ["O", 0.0229, 0.0097, 0.8857], ["Sr", 0.2008, 0.275, 0.4973], ["O", 0.9415, 0.0944, 0.5754], ["O", 0.1748, 0.8775, 0.4735], ["Sr", 0.7925, 0.0096, 0.886], ["O", 0.3007, 0.9091, 0.8068], ["O", 0.0683, 0.0077, 0.4056], ["Sr", 0.9225, 0.75, 0.6989], ["Sr", 0.7669, 0.5395, 0.423], ["O", 0.3008, 0.3412, 0.7768], ["O", 0.3039, 0.8214, 0.897], ["Sr", 0.3061, 0.5809, 0.923], ["Sr", 0.9413, 0.3001, 0.6049], ["O", 0.6861, 0.5068, 0.6277], ["O", 0.5089, 0.0414, 0.4152], ["O", 0.3716, 0.3745, 0.3846], ["O", 0.7196, 0.0078, 0.9514], ["O", 0.9779, 0.2603, 0.9539], ["Sr", 0.7874, 0.0047, 0.619], ["Sr", 0.1121, 0.6121, 0.5338], ["Sr", 0.9792, 0.1985, 0.4253], ["O", 0.0314, 0.4215, 0.7296], ["Sr", 0.1786, 0.7723, 0.6221], ["O", 0.1344, 0.8409, 0.5593], ["O", 0.744, 0.2168, 0.7499], ["O", 0.8758, 0.8778, 0.3853], ["Sr", 0.532, 0.2899, 0.8822], ["Sr", 0.9975, 0.4869, 0.9503], ["Sr", 0.8233, 0.1655, 0.5236], ["O", 0.3376, 0.4214, 0.9773], ["O", 0.9109, 0.8388, 0.9771], ["O", 0.1982, 0.2389, 0.4154], ["O", 0.7719, 0.4849, 0.9549], ["Sr", 0.2683, 0.02, 0.4306], ["O", 0.7382, 0.1912, 0.4138], ["O", 0.5644, 0.7412, 0.8081], ["Sr", 0.4184, 0.5018, 0.5042], ["Sr", 0.7782, 0.7106, 0.9323], ["Sr", 0.5167, 0.2636, 0.4277], ["O", 0.995, 0.5688, 0.4114], ["O", 0.4261, 0.2805, 0.4846], ["Sr", 0.9168, 0.5688, 0.7698], ["O", 0.2646, 0.2231, 0.5571], ["O", 0.5448, 0.9207, 0.7313], ["Sr", 0.0168, 0.5446, 0.8568], ["Sr", 0.2687, 0.3805, 0.8413], ["O", 0.5258, 0.2899, 0.6955], ["Sr", 0.7743, 0.7969, 0.8274], ["Sr", 0.1174, 0.8621, 0.7698], ["Sr", 0.2647, 0.2517, 0.9354], ["Sr", 0.9971, 0.2337, 0.8872], ["O", 0.0077, 0.4878, 0.5738], ["O", 0.5866, 0.3484, 0.8214], ["O", 0.3319, 0.1893, 0.8774], ["O", 0.8202, 0.2143, 0.6527], ["O", 0.2148, 0.9851, 0.645], ["O", 0.7631, 0.5675, 0.7215], ["Sr", 0.1579, 0.0585, 0.5862], ["Sr", 0.836, 0.0086, 0.7549], ["O", 0.132, 0.6291, 0.9836], ["Sr", 0.5334, 0.5032, 0.6783], ["O", 0.4227, 0.5092, 0.8751], ["O", 0.6918, 0.7408, 0.4108], ["O", 0.6678, 0.8193, 0.8885], ["O", 0.8714, 0.3766, 0.386], ["Sr", 0.619, 0.7114, 0.7461], ["O", 0.667, 0.2479, 0.5583], ["O", 0.3853, 0.8765, 0.9818], ["O", 0.981, 0.6698, 0.9108], ["O", 0.7909, 0.9606, 0.4933], ["O", 0.5947, 0.6683, 0.9768], ["O", 0.0492, 0.0565, 0.7432], ["O", 0.2461, 0.6815, 0.4064], ["O", 0.4613, 0.9475, 0.5466], ["Sr", 0.5133, 0.3291, 0.7605], ["O", 0.0122, 0.1692, 0.4867], ["O", 0.8935, 0.794, 0.7678], ["O", 0.8505, 0.9512, 0.6812], ["O", 0.6841, 0.8017, 0.5894], ["O", 0.0097, 0.6533, 0.6467], ["O", 0.5005, 0.7044, 0.4901], ["O", 0.737, 0.0183, 0.8179], ["Sr", 0.7791, 0.2476, 0.8164], ["Sr", 0.2455, 0.5467, 0.7568], ["Sr", 0.3614, 0.2074, 0.6566], ["Sr", 0.4751, 0.7171, 0.4266], ["Sr", 0.7415, 0.2465, 0.9531], ["Sr", 0.0888, 0.8533, 0.9277], ["O", 0.554, 0.5049, 0.413], ["Sr", 0.3561, 0.8016, 0.7012], ["Sr", 0.0328, 0.0885, 0.6786], ["Sr", 0.6406, 0.8384, 0.5262], ["Sr", 0.1189, 0.4943, 0.6762], ["Sr", 0.2302, 0.006, 0.8597], ["Sr", 0.7217, 0.972, 0.4312], ["O", 0.3209, 0.5917, 0.557], ["O", 0.3671, 0.8766, 0.3841], ["Sr", 0.8442, 0.6274, 0.6049], ["Sr", 0.3532, 0.7201, 0.838], ["O", 0.1814, 0.6013, 0.8161], ["Sr", 0.6425, 0.0929, 0.6954], ["Sr", 0.4986, 0.5959, 0.5989], ["O", 0.2074, 0.4938, 0.4865], ["O", 0.5046, 0.2507, 0.9495], ["Sr", 0.8174, 0.3591, 0.7052], ["O", 0.5506, 0.0846, 0.6357]]}, "definitions": "The barrier for holes is the channel's valence edge less the insulator's, and that for electrons is the insulator's conduction edge less the channel's. By our own rule, the glass's valence edge passes over one filled level for every 20 anions, which in oxides usually puts it 0.2 to 0.7 eV under the highest, and with nitrogen can put it further. Its conduction edge passes over up to as many empty levels that are spread over fewer than ten atoms.", "run_times": ["r²SCAN and HSE06 on the channel's crystal in our DFT code (8 atoms): 15 s on 16 vCPUs (AMD EPYC).", "melt, quench and vibrations of the glass with PET-MAD, 6 runs (100 atoms): 852 to 1,405 s each on 4 vCPUs (AMD EPYC, Intel Xeon).", "r²SCAN relaxation of the glass in our DFT code, 6 runs (100 atoms): 129 to 1,080 s each on 16 vCPUs (AMD EPYC, Intel Xeon).", "levels of the glass in our DFT code, once with HSE06 and twice with dielectric-dependent PBE0, 6 runs (100 atoms): 289 to 394 s each on 16 vCPUs (AMD EPYC, Intel Xeon).", "melt and quench of the insulator on the channel with PET-MAD, 10 runs (216 atoms): 408 to 1,104 s each on 16 vCPUs (AMD EPYC, Intel Xeon).", "r²SCAN relaxation of the stack in our DFT code, 10 runs (216 atoms): 193 to 566 s each on 16 vCPUs (AMD EPYC, Intel Xeon)."]}